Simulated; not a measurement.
{"formula": "ScIrCuSn", "space_group": "F-43m", "property": "Mössbauer parameters", "of": {"nucleus": "193Ir"}, "method": {"name": "r²SCAN", "program": "dft", "known_error": "In our tests its isomer shifts missed 7 measured ones by 0.12 mm/s on average, of a range of 2.5, but none was in an alloy."}, "notes": ["The parameters are for atoms at rest. They are calculated with harder PAW data than usual. Velocities are for the γ ray of 73 keV.", "The isomer shift is against Ir metal, from the density at the nucleus by a straight line that is fitted to the measured shifts of 7 sites. So few sites make the known error itself unsure, and five of them are complex ions, which we calculated in salts of our own choice.", "The line was fitted to shifts from −2.26 to +0.26 mm/s, so one outside that range may be further off.", "The values leave out spin–orbit coupling."], "values": {"sites": {"Ir": {"isomer_shift_mm_per_s": 0.34, "quadrupole_splitting_mm_per_s": 0}}}, "structure": {"cell": {"a": 6.418}, "sites": [["Sc", "4a", 0, 0, 0], ["Ir", "4c", 0.25, 0.25, 0.25], ["Cu", "4d", 0.75, 0.75, 0.75], ["Sn", "4b", 0.5, 0.5, 0.5]], "relaxed_in": "r²SCAN", "starting_structure": "a calculated one from the Open Quantum Materials Database"}, "ground_state": {"method": "r²SCAN", "program": "dft", "energy_above_hull_meV_per_atom": 110, "magnetic_order": "none"}, "notes_on_the_results": {"notes": ["By Löwdin's projections, Ir's d orbitals hold 8.27 electrons. These counts move charge from anions to cations, so they compare only between sites with like neighbours, and to about 0.03 electron."]}, "run_times": {"this_property": ["r²SCAN single point with electric field gradients, 2 runs (4 atoms, 800 eV cutoff): 55 s (18×18×18 k-mesh) and 2.1 min (25×25×25 k-mesh) on 4 vCPUs (AMD EPYC).", "r²SCAN single point (4 atoms, 15×15×15 k-mesh): 18 s on 4 vCPUs (AMD EPYC).", "Together these used 13 vCPU-minutes."]}}